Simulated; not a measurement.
{"formula": "C6H2O2N2Cl2", "space_group": "P-1", "property": "orbital make-up of the electronic states", "method": {"name": "r²SCAN+rVV10, with Löwdin's projections of the states", "program": "our DFT code", "known_error": "In our tests on 61 crystals, our DFT code and VASP agreed within 0.05 eV on a centre and 1 point on a share nine times in ten, but another choice of orbitals often changes a share by 10 to 60% of itself, and typically moves a centre by 0.1 eV, or by 0.3 for an early metal's d and 0.7 for a metal's p."}, "notes": ["Our DFT code projects the states on free atoms' orbitals, made orthogonal by Löwdin's method, and our own script averages over energy, so counts and shares are approximate.", "A shell's centre is the mean energy of the middle 80% of its filled states, over all its element's atoms, and its marks are the means around their 10% and 90% points. Its count includes its share of the bonds, so a formally empty shell has one too.", "What a shell has below the lowest energy that is counted, as in the 2s bands of N, O and F, is left out, so its count can be short.", "Energies are from the valence-band top, and states are counted down to −12 eV. A shell may have gaps between its marks, so its centre is a mean and needn't be a level. Weight in a distant band can pull a mark far out, and the centre too.", "The shares of the highest filled and the lowest empty state are means over any states that are degenerate with them. Those within 0.3 eV can differ, since a flatter band nearby can outweigh that state.", "The rest of the states lies in shells that aren't named, such as most elements' outer s, or in no orbital, as between the atoms."], "caution": "The crystal's structure or ground state is in some doubt; see the notes after the results.", "values": {"filled_shells": {"C 2p": {"electrons_per_atom": 2.4, "centre_eV": -5.38, "lower_mark_eV": -9.1, "upper_mark_eV": -1.5}, "H 1s": {"electrons_per_atom": 0.6, "centre_eV": -5.83, "lower_mark_eV": -8.9, "upper_mark_eV": -4.5}, "O 2p": {"electrons_per_atom": 3.9, "centre_eV": -4.98, "lower_mark_eV": -8.7, "upper_mark_eV": -1.5}, "N 2p": {"electrons_per_atom": 2.4, "centre_eV": -5.38, "lower_mark_eV": -8.9, "upper_mark_eV": -1.0}, "Cl 3p": {"electrons_per_atom": 5.0, "centre_eV": -3.55, "lower_mark_eV": -6.9, "upper_mark_eV": -1.8}}, "shares_within_0.3_eV_of_the_valence_band_top_percent": {"C 2p": 41, "N 2p": 24, "O 2p": 18, "Cl 3p": 15, "the rest": 1}, "shares_within_0.3_eV_of_the_conduction_band_bottom_percent": {"C 2p": 38, "N 2p": 32, "O 2p": 24, "Cl 3p": 4, "the rest": 3}, "shares_of_the_highest_filled_state_percent": {"C 2p": 41, "N 2p": 24, "O 2p": 18, "Cl 3p": 17, "the rest": 1}, "shares_of_the_lowest_empty_state_percent": {"C 2p": 39, "N 2p": 32, "O 2p": 23, "Cl 3p": 2, "the rest": 4}}, "structure": {"cell": {"a": 7.157, "b": 7.551, "c": 8.102, "alpha": 91.95, "beta": 110.02, "gamma": 115.98}, "sites": [["C", "2i", 0.0273, 0.2639, 0.3944], ["C", "2i", 0.0364, 0.2873, 0.0921], ["C", "2i", 0.1273, 0.3677, 0.2801], ["C", "2i", 0.1619, 0.9202, 0.6838], ["C", "2i", 0.1637, 0.9014, 0.9843], ["C", "2i", 0.2562, 0.0016, 0.8718], ["H", "2i", 0.2449, 1.0059, 0.602], ["H", "2i", 0.4068, 0.1473, 0.9265], ["O", "2i", 0.3313, 0.5699, 0.1434], ["O", "2i", 0.4527, 0.6774, 0.4491], ["N", "2i", 0.1594, 0.4081, 0.0126], ["N", "2i", 0.3115, 0.5456, 0.3165], ["Cl", "2i", 0.1357, 0.3653, 0.6197], ["Cl", "2i", 0.2828, 0.9959, 0.2121]], "relaxed_in": "r²SCAN+rVV10", "starting_structure": "a measured one from the Crystallography Open Database"}, "ground_state": {"method": "r²SCAN+rVV10", "program": "our DFT code", "energy_above_hull_meV_per_atom": 544, "magnetic_order": "none"}, "notes_on_the_results": {"notes": ["The remaining notes are on the crystal's structure and ground state.", "In our tests on crystals of molecules, so narrow a gap in r²SCAN+rVV10 was typically 25 to 40% narrower than HSE06's, which may itself be too narrow."]}, "run_times": {"this_property": ["Our DFT code, r²SCAN+rVV10 single point with density of states (28 atoms, 80 k-points, 720-point k-mesh for the density of states): 93 s on 16 vCPUs (Intel Xeon)."]}}